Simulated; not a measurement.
{"formula": "Fe6Pd5Pt", "space_group": "Immm", "property": "band gap", "method": {"name": "HSE06, without phonons or spin–orbit coupling", "program": "dft", "known_error": "In our tests HSE06 closed several narrow gaps, of up to 0.3 eV, and an optical one of 0.75 eV. A zero can also be false where the real crystal has a lower symmetry."}, "notes": ["The remaining notes are on the crystal's structure and ground state.", "r²SCAN puts the magnetic metals Cr, Fe and Co too low in energy beside many of their compounds, so one that has been made can seem unstable, most of all where that element is among its competing phases.", "r²SCAN can give a metal moments that are too large, or that the real one lacks, and can choose the wrong order."], "values": {"band_gap_eV": 0.0}, "structure": {"cell": {"a": 3.844, "b": 7.446, "c": 11.509}, "sites": [["Fe", "4g", 0, 0.2513, 0], ["Fe", "8l", 0, 0.2493, 0.3338], ["Pd", "2b", 0, 0.5, 0.5], ["Pd", "4i", 0, 0, 0.1657], ["Pd", "4j", 0.5, 0, 0.3313], ["Pt", "2c", 0.5, 0.5, 0]], "relaxed_in": "r²SCAN", "starting_structure": "a calculated one from the Alexandria database"}, "ground_state": {"method": "r²SCAN", "program": "dft", "energy_above_hull_meV_per_atom": 13, "band_gap_eV": 0.0, "band_gap_with_spin_orbit_eV": 0.0, "magnetic_order": "ferromagnetic"}, "notes_on_the_results": {"notes": ["Neither spin has a gap at the Fermi level in HSE06."]}, "run_times": {"this_property": ["HSE06 single point with band energies (12 atoms, 128 k-points, bands at 9 k-points, spin-polarised): 14 min on 16 vCPUs (AMD EPYC).", "HSE06 single point, with its SCF unconverged, 2 runs (12 atoms, 128 k-points, spin-polarised): 3.6 to 4.3 min each on 16 vCPUs (AMD EPYC).", "Together these used 5.7 vCPU-hours."]}}